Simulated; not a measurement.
{"formula": "InBS2", "space_group": "R-3m", "property": "electric field gradients and quadrupole couplings", "method": {"name": "r²SCAN", "program": "dft", "known_error": "In our tests on 74 crystals, 83 quadrupole couplings of various elements lay typically 10% from the measured ones, and within 25% four times in five, though small ones can be far off."}, "notes": ["The gradients are for atoms at rest. Vzz is the tensor's principal value of largest size. A coupling is the size of eQVzz/h, for the isotope's tabulated quadrupole moment Q (Stone, IAEA, INDC(NDS)-0833, 2021). A site's number counts its element's sites in the structure's order.", "Spin–orbit coupling is left out, which can move the gradients at and beside In. In our tests it moved some heavy elements' by next to nothing, and Bi's in Bi₂Se₃ by over half.", "The remaining notes are on the crystal's structure and ground state.", "The gap in r²SCAN is typically 20 to 30% too narrow, by our tests."], "caution": "Some of these results are doubtful; see the notes after them.", "structure": {"cell": {"a": 9.951, "c": 17.533}, "sites": [["In", "18h", 0.1374, 0.8626, 0.0829], ["B", "18h", 0.1022, 0.8978, 0.2948], ["S", "18h", 0.1068, 0.8932, 0.7392], ["S", "18h", 0.1246, 0.8754, 0.4064]], "relaxed_in": "r²SCAN", "starting_structure": "a calculated one from the Alexandria database"}, "values": {"sites": {"In": {"Vzz_1e21_V_per_m2": -6.42, "asymmetry": 0.62, "Vzz_axis": "at 40° to its shortest bond (to S)", "isotope": "115In", "quadrupole_coupling_size_MHz": 120, "highest_NQR_line_MHz": 19.3}, "B": {"Vzz_1e21_V_per_m2": 0.51, "asymmetry": 0.51, "isotope": "11B", "quadrupole_coupling_size_MHz": 0.504, "highest_NQR_line_MHz": 0.263}, "S1": {"Vzz_1e21_V_per_m2": -9.98, "asymmetry": 0.86, "isotope": "33S", "quadrupole_coupling_size_MHz": 16.7, "highest_NQR_line_MHz": 9.35}, "S2": {"Vzz_1e21_V_per_m2": -7.45, "asymmetry": 0.83, "isotope": "33S", "quadrupole_coupling_size_MHz": 12.5, "highest_NQR_line_MHz": 6.94}}}, "ground_state": {"method": "r²SCAN", "program": "dft", "energy_above_hull_meV_per_atom": 160, "magnetic_order": "none"}, "notes_on_the_results": {"notes": ["By Löwdin's projections, In's p orbital along the axis of Vzz holds 0.39 electrons, and the two across it 0.31 each on average. These counts move charge from anions to cations, so they compare only between sites with like neighbours, and to about 0.03 electron. In our tests an imbalance of under 0.2 electron followed the gradient poorly.", "Where the asymmetry is near 1, Vzz's sign and axis say little."]}, "run_times": {"this_property": ["r²SCAN single point with electric field gradients (24 atoms, 80 k-points): 16 s on 4 vCPUs (AMD EPYC).", "r²SCAN single point (24 atoms, 80 k-points): 20 s on 4 vCPUs (AMD EPYC).", "Together these used 2.4 vCPU-minutes."]}}